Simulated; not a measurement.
{"formula": "In2AlN3", "space_group": "Cmc2_1", "property": "refractive index and optical absorption", "method": {"name": "r²SCAN by independent particles, moved to HSE06's gap, without excitons, local fields, phonons or spin–orbit coupling", "program": "dft", "known_error": "In our tests on 54 crystals with direct gaps over 1.2 eV, it missed the refractive index measured below the gap by 3% on average, while Abbe numbers were about a quarter too high, and absorption near the edge was often only half the measured."}, "notes": ["The onsets share the error of HSE06's gap. In our tests on 150 semiconductors to which it gave 1 to 4 eV, HSE06 missed the measured gap by 0.3 eV on average, and was up to about 1 eV too narrow in ionic ones.", "The remaining notes are on the crystal's structure and ground state.", "The gap in r²SCAN is typically 20 to 30% too narrow, by our tests."], "caution": "Some of these results are doubtful; see the notes after them.", "values": {"refractive_index_at_long_wavelengths": 2.35, "electronic_permittivity": 5.54, "refractive_index_at_589_nm": 2.67, "refractive_index_at_589_nm_by_polarisation": {"along a": 2.67, "along b": 2.67, "along c": 2.66}, "birefringence_at_long_wavelengths": 0.008, "birefringence_at_589_nm": 0.016, "abbe_number": null, "onset_of_direct_absorption_at_1_per_μm_eV": 2.09, "onset_above_band_gap_eV": 0.03, "onset_of_direct_absorption_at_10_per_μm_eV": 3.06, "direct_absorption_at_589_nm_per_μm": 1.4, "efficiency_of_an_ideal_solar_cell_0.5_μm_thick_by_direct_absorption_percent": 20.5}, "structure": {"cell": {"a": 10.206, "b": 5.874, "c": 5.442}, "sites": [["In", "8b", 0.1619, 0.1736, 0], ["Al", "4a", 0, 0.341, 0.4976], ["N", "4a", 0, 0.3681, 0.1488], ["N", "8b", 0.1512, 0.1817, 0.601]], "relaxed_in": "r²SCAN", "starting_structure": "a calculated one from the Alexandria database"}, "ground_state": {"method": "r²SCAN", "program": "dft", "energy_above_hull_meV_per_atom": 12, "magnetic_order": "none"}, "notes_on_the_results": {"notes": ["Every transition is moved up by 0.71 eV, which makes the least direct gap 2.06 eV, as in HSE06. That is also its band gap.", "The transition across r²SCAN's least direct gap, at Γ, is allowed: its Kane energy 2|p|²/m is 5.4 eV, as a mean over polarisations (8.1 along a, 8.1 along b and 0.00 along c). That is summed over the 2 transitions within about 0.03 eV of the lowest. Another strong transition lies only 0.05 eV higher, and isn't counted.", "The polarisations' onsets lie close together: their spread, from where one reaches 1 per μm to where all do, is 0.05 eV.", "Up to 9 eV, the mean ε₂, smoothed, has a peak of 5.7 at 6.3 eV.", "Light of 589 nm lies above the direct gap, so the index there is the real part of a complex one, which we haven't tested and which can change fast with the wavelength. The mean index rises by 0.0553 from 656 to 486 nm, for an Abbe number of 30.2, which doesn't count, since the crystal absorbs at or near those wavelengths.", "Sunlight (AM1.5G) offers 13.2 mA/cm² above the band gap of 2.06 eV, of which a film 500 nm thick on a mirror, with no reflection at its front, absorbs 12.7. With only the radiative loss of a perfect absorber with that gap, a film's efficiency would be 20.5%."]}, "run_times": {"this_property": ["HSE06 single point with band energies (12 atoms, 90 k-points, bands at 1 k-point): 35 s on 16 vCPUs (AMD EPYC).", "r²SCAN single point with independent-particle optics, 2 runs (12 atoms, 5×5×5 k-mesh): 7 s (1 k-point for the optics, 16 empty bands) and 68 s (36 empty bands) on 4 vCPUs (AMD EPYC).", "Together these used 14 vCPU-minutes."]}}